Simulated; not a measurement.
{"title": "A matched pair for the selective deposition of TaN: Ta(NMe₂)₅, with BuSH as the inhibitor, on TaN(100) and on SiO₂", "precursor": "Ta(NMe₂)₅ [pentakis(dimethylamido)tantalum]", "inhibitor": "BuSH [butanethiol]", "co-reactant": "NH₃ [ammonia]", "series": ["Selective deposition: each precursor, after BuSH [butanethiol], on two surfaces. The first is bare cubic TaN(100), distorted, and the second is amorphous SiO₂ with 4.1 OH per nm²", "Selective deposition: Ta(NMe₂)₅ [pentakis(dimethylamido)tantalum], after each inhibitor, on two surfaces. The first is bare cubic TaN(100), distorted, and the second is amorphous SiO₂ with 4.1 OH per nm²"], "method": "Plane-wave PAW DFT, on periodic slabs. Learned potentials quenched any glass and proposed the poses and paths, and r²SCAN+rVV10 refined the lowest, so it gives the structures, bond lengths and charges. The other functionals' energies are single points on those structures, with hybrids only where the slab has a gap. A lower pose or path may exist, and only a few sorts of first reaction were searched. On a layer those were up to three sorts at what is left of the surface, and one attack on the inhibitor.", "known_errors": "Such calculations failed our test of whether they predict a measured selectivity. A kinetic rule, which we fixed beforehand, turned their energies into a call of growth on one surface, on the other, or with no selectivity. It was right for 22 of 50 published cases (44%), where always saying “no selectivity” is right for 25. Of the 25 selective cases it got 6 and had 3 backwards, and it called 9 of the other 25 selective. Where all the functionals agreed it was right for 19 of 38. On 24 further cases it got 11, as does that same guess. This tests the slabs, the energies and that rule together, and says nothing of any one energy's accuracy. The simpler comparisons of rates that are given here weren't tested themselves, and neither they nor the methods' agreement should be read as a forecast of whether or where a film grows. Each surface is one small, ideal patch, which is taken to stay as it is. A rate is that of the most reactive site that was found, however scarce, so a face with few such sites can seem as reactive as one with many. Steps, grain boundaries, dirt, later reactions, the precursor's decomposition in the gas and the growth of nuclei are left out, so a ratio of first steps' rates isn't a film's selectivity. This method's transition states missed our check against measurements: r²SCAN+rVV10 put 18 of 19, mostly of small molecules on silicon and metals, lower against the gas than experiments do, and was off by 0.38 eV on average (76% of their mean size, or 3.7 decades in a rate at 250 °C), and rev-vdW-DF2 by 0.30 eV (59%). A second check judged r²SCAN+rVV10's mean errors by pass marks that we fixed beforehand. Its measurements are mostly of small molecules, and its desorptions mostly of weakly bound ones, near 200 K. The 55 free-energy barriers to desorption from metals were 22% off, mostly too high, which passes, but is no better than guessing one value for all (rev-vdW-DF2 was 30% off, mostly too low, and misses). Without Au and Ag r²SCAN+rVV10's error is 32%, which would miss. The 31 on bare oxides and graphite were 18% off, which passes (rev-vdW-DF2 was 29% off, and misses). The 20 prefactors of desorption were 1.5 decades off, mostly too high, which only just passes, but is no better than guessing one value for all. The 16 free-energy barriers to a first reaction on metals were 26% off, mostly too low, which misses (rev-vdW-DF2 was 26% off, mostly too low, and misses). The 14 free-energy barriers to a layer's decomposition on metals were 51% off, mostly too high, which misses, and is no better than guessing one value for all (rev-vdW-DF2 was 50% off, and misses). The worst was four times too high, in a perfect layer that left its fragments no free site, and 3 more layers gave no value. The 10 chances that a precursor reacts at a collision were 4.2 decades off, too high in 8, which misses, and is no better than guessing one value for all (rev-vdW-DF2 was 4.0 decades off, too high in 8, and misses). About half of those references are our estimates from the dose that saturates a face, whereas the calculation is for its best site. The 12 chances that H₂ or CH₄ reacts at a collision with a metal were 1.6 decades off, too high in 12, which passes (rev-vdW-DF2 was 1.0 decades off, too high in 10, and passes). The 43 full layers' densities were 27% off, which misses. On metals the outcome was right for 42 of 43 molecules that react on heating, and 18 of 27 that leave whole, which misses. Another 5 of its slowest cases hadn't ended. No rate was checked for a precursor of Mo, Ru or Hf, on a native oxide, or for any precursor on a layer. The TaN(100) slab isn't in its lowest form. The values here count from the slab as it was prepared, unless they say otherwise. We didn't test whether a state has taken a lower form. Our TaN(100) has only three planes, which may be too few. The SiO₂ slab isn't in its lowest form. The values here count from the slab as it was prepared, unless they say otherwise.", "definitions": "Energies are electronic ones, in eV, with no zero-point term. A binding energy, a top and a reaction energy count from the surface and the molecule apart, and are negative where they lie lower. A reaction's top is its highest saddle, or what stands in for one, and its products may lie higher still. Its barrier is that top above the whole molecule's bound state, as it's given. No barrier was searched between that state and the gas or a path's start, so the desorption barrier is taken as the binding's size. A reaction's values are those of the site where its path was followed, and its product may lie lower at another. A table of the fastest reaction's rates takes each method's own fastest at each temperature. But on a layer each reaction's way in from the gas was followed too, and gives the top where it's the harder step. A layer's loss counts from the intact layer, with any co-reactant apart. It's that of one of the better-held molecules, so a weaker one may go sooner, and the last ones later. A method that has no value for it is given r²SCAN+rVV10's in the fates. Those and the uptakes are a freshly dosed layer's, before any co-reactant. A star marks what is bound to the surface, and ·H a molecule or ligand that has taken up a hydrogen.", "rates": {"about": "Rates are by transition-state theory, from each named method's energies on r²SCAN+rVV10's structures, with a value for each temperature. The spread is the range of the methods' logarithms. rev-vdW-DF2 and optB88-vdW are close kin, so their agreement shows little. Gases are ideal, with their translation, rigid rotation, symmetry number and spin. Calculated vibrations are r²SCAN+rVV10's harmonic ones, of the whole molecule and of the surface's light atoms that it engages. A small imaginary one counts as real, and any under 50 cm⁻¹ is raised to that. Estimated vibrations come from a rule of ours, which turns a gas's rigid motions into soft vibrations and is fitted to calculated ones, so their prefactors are only typical ones. On 919 calculated states, most of them outside that fit, it misses the free energy's thermal part by 12% on average (about 13-fold in a rate at 280 °C), and by far more with bulky ligands, so it's shifted to match a like calculated state where there is one. For a bulky precursor that is bonded or reacting on an insulator's layer, that shift instead comes from fits of ours to how tightly its structure is held, made on about 4,000 calculated states. With each face left out in turn, they miss those states' thermal part by 5% on average (about threefold in a rate at 250 °C). They're less sure in the most crowded states, and at a top that is no saddle. On a conductor's layer the same fits are used, and are less sure, since they were made on insulators. They're corrected there by half of their mean miss on the clean face, for that precursor or else for others. Every site is taken to cover 0.2 nm², to match the calculated one, to ignore its neighbours and to trap each molecule that strikes it while it's empty. Desorption follows from that by detailed balance. “At once” marks a constant over kT/h, about 10¹³ s⁻¹, where this theory fails and no spread is given. A reaction's rate is how fast an unreacted site is converted for good, if that were its only reaction. A product can fall back until its by-product leaves, or until a further step uses it up, which is assumed to take a second. Only the time that a site spends unreacted is counted, so a rate can exceed that step's. A layer's group that leaves as a molecule counts as lost only once it's in the gas. An H atom that splits off an arriving molecule on a metal is assumed not to return. The rate includes the wait for a molecule, so it can't exceed the collisions, and methods that all reach that limit may still differ on the barrier. Tunnelling, other conformers and a weakly bound molecule's free gliding are left out, so the spread isn't the whole error. These are single steps on an ideal face, and not rates of growth.", "celsius": [150, 250, 350], "pressures_Pa": {"precursor": 10, "inhibitor": 100, "co-reactant": 100}}, "surfaces": {"TaN(100)": {"is": "bare cubic TaN(100), distorted", "note": "Real cubic TaN has vacancies. This perfect, thin slab distorts, which lifts one top N in four and lowers the energy by about 0.17 eV for each top Ta. That pattern is this cell's, not a measured one, and an adsorbate can change it.", "work_function_eV": {"r²SCAN+rVV10": 3.34}}, "SiO₂": {"is": "amorphous SiO₂ with 4.1 OH per nm²", "note": "This is one patch of 1.5 nm² of one glass, whose sites differ from each other and from other patches'. It has strained small rings, and hollows about 5 Å deep.", "slab's_band_edges_from_the_vacuum_eV": {"r²SCAN+rVV10": {"highest_filled": -8.15, "lowest_empty": -1.93}, "HSE06-D3(BJ)": {"highest_filled": -9.09, "lowest_empty": -1.75}}}}, "precursor_on_the_clean_surfaces": {"TaN(100)": {"cell": "1.54 nm², 96 atoms before the gas, 3×3 k-points and 510 eV", "doubts": ["Some of these results are doubtful; see the notes after them."], "whole_molecule": {"held_by": "1 bond between its Ta and the face's N and 3 bonds between its N and the face's Ta", "shortest_distances_Å": {"its Ta to the face's N": 1.99, "its N to the face's Ta": 2.21}, "its_most_stretched_bond": "Ta–N, by 21%", "bader_charge_of_the_bound_molecule_e": -0.54, "binding_energy_eV": {"r²SCAN+rVV10": -3.36, "rev-vdW-DF2": -2.42, "optB88-vdW": -2.8, "spread": "0.94 eV (28%)"}, "vibrations": "calculated", "desorption": {"log10_prefactor_per_second_at_250_C": 23.8, "log10_rate_constant_per_second": {"r²SCAN+rVV10": [-14.8, -7.4, -2.4], "rev-vdW-DF2": [-3.5, 1.7, 5.3], "optB88-vdW": [-8.1, -2.0, 2.2], "spread": [11.3, 9.1, 7.7]}}}, "fastest_reaction_by_r²SCAN+rVV10_at_250_C": {"equation": "Ta(NMe₂)₅ → Ta(NMe₂)₄* + NMe₂*", "doubts": ["Some of these results are doubtful; see the notes after them."], "sort": "scission of its Ta–NMe₂ bond", "lengths_at_its_top_Å": {"Ta–N, parting": 3.96}, "bader_charge_of_the_gas's_atoms_at_its_end_e": -0.87, "reaction_energy_eV": {"r²SCAN+rVV10": -5.32, "rev-vdW-DF2": -4.28, "optB88-vdW": -4.69, "spread": "1.04 eV (20%)"}, "vibrations": "calculated", "log10_prefactor_per_second_at_250_C": 14.4, "notes_on_the_results": {"doubts": ["One of its bonds parts where no saddle was located, so its saddle is that of another stage."]}}, "notes_on_the_results": {"doubts": ["The face has rearranged under the bound molecule, in that 2 of its Ta–N bonds parted. The binding includes that, and no barrier to it was searched for.", "The bound molecule has a bond far longer than in the gas (Ta–N, by 21%), so it's only loosely called whole.", "The single point of the bound molecule has a force of 0.13 eV/Å, where the run that made its structure had 0.03. That run had no spin, and the single point has moments.", "The program warned of the electronic state or energy of the bound molecule (changed order)."]}}, "SiO₂": {"cell": "1.45 nm², 101 atoms before the gas, 1×1 k-points and 540 eV", "whole_molecule": {"held_by": "2 hydrogen bonds between its N and the face's H", "shortest_distances_Å": {"its N to the face's H": 1.66}, "its_most_stretched_bond": "Ta–N, by 6%", "bader_charge_of_the_bound_molecule_e": 0.17, "binding_energy_eV": {"r²SCAN+rVV10": -1.24, "rev-vdW-DF2": -1.12, "optB88-vdW": -1.49, "HSE06-D3(BJ)": -1.28, "ωB97M-V": -1.2, "spread": "0.37 eV (30%)"}, "vibrations": "calculated", "desorption": {"log10_prefactor_per_second_at_250_C": 19.8, "log10_rate_constant_per_second": {"r²SCAN+rVV10": [5.8, 8.5, 10.3], "rev-vdW-DF2": [7.3, 9.7, 11.3], "optB88-vdW": [2.9, 6.1, 8.3], "HSE06-D3(BJ)": [5.3, 8.1, 10.0], "ωB97M-V": [6.3, 8.9, 10.6], "spread": [4.4, 3.6, 3.0]}}}, "fastest_reaction_by_r²SCAN+rVV10_at_250_C": {"equation": "O–H* + Ta(NMe₂)₅ → O–Ta(NMe₂)₄* + HNMe₂", "doubts": ["Some of these results are doubtful; see the notes after them."], "sort": "exchange of its NMe₂ with the face's O–H", "lengths_at_its_top_Å": {"O–H, parting": 1.13, "H–N, forming": 1.36, "Ta–O, forming": 3.22}, "reaction_energy_with_the_by_product_in_the_gas_eV": {"r²SCAN+rVV10": -1.57, "rev-vdW-DF2": -1.45, "optB88-vdW": -1.75, "HSE06-D3(BJ)": -1.73, "ωB97M-V": -1.64, "spread": "0.30 eV (19%)"}, "vibrations": "calculated", "log10_prefactor_per_second_at_250_C": 12.9, "notes_on_the_results": {"doubts": ["Another proposed path, which might be lower, came to nothing in DFT."]}}}}, "inhibitor_on_the_clean_surfaces": {"TaN(100)": {"cell": "1.54 nm², 96 atoms before the gas, 3×3 k-points and 510 eV", "doubts": ["Some of these results are doubtful; see the notes after them."], "whole_molecule": {"held_by": "1 bond between its S and the face's Ta", "shortest_distances_Å": {"its S to the face's Ta": 2.63}, "bader_charge_of_the_bound_molecule_e": -0.03, "binding_energy_eV": {"r²SCAN+rVV10": -1.38, "rev-vdW-DF2": -1.22, "optB88-vdW": -1.32, "spread": "0.16 eV (12%)"}, "vibrations": "calculated", "desorption": {"log10_prefactor_per_second_at_250_C": 17.8, "log10_rate_constant_per_second": {"r²SCAN+rVV10": [2.5, 5.4, 7.4], "rev-vdW-DF2": [4.4, 7.0, 8.7], "optB88-vdW": [3.1, 5.9, 7.8], "spread": [1.9, 1.6, 1.3]}}}, "fastest_reaction_by_r²SCAN+rVV10_at_250_C": {"equation": "BuSH → SBu* + H*, by S–H scission, on the face's metal atoms", "doubts": ["Some of these results are doubtful; see the notes after them."], "sort": "scission of its S–H bond on the face's metal atoms", "lengths_at_its_top_Å": {"S–H, parting": 1.59}, "bader_charge_of_the_gas's_atoms_at_its_end_e": -1.01, "vibrations": "calculated", "log10_prefactor_per_second_at_250_C": 13.0, "notes_on_the_results": {"doubts": ["Its reaction energy is that of a lower form of the product, to which no way was calculated."]}}, "other_reactions": [{"equation": "BuSH → SBu* + H*, by S–H scission, with the H going to the face's N"}, {"equation": "BuSH → SH* + C₄H₉*", "doubts": ["Some of these results are doubtful; see the notes after them."], "notes_on_the_results": {"doubts": ["Its reaction energy is that of a lower form of the product, to which no way was calculated."]}}], "notes_on_the_results": {"doubts": ["The single point of the bound molecule has a force of 0.15 eV/Å, where the run that made its structure had 0.03. That run had no spin, and the single point has moments."]}}, "SiO₂": {"cell": "1.45 nm², 101 atoms before the gas, 1×1 k-points and 540 eV", "whole_molecule": {"held_by": "2 hydrogen bonds between its S and the face's H", "shortest_distances_Å": {"its S to the face's H": 2.17}, "bader_charge_of_the_bound_molecule_e": 0.09, "binding_energy_eV": {"r²SCAN+rVV10": -0.94, "rev-vdW-DF2": -0.9, "optB88-vdW": -1.14, "HSE06-D3(BJ)": -1.03, "ωB97M-V": -0.94, "spread": "0.24 eV (26%)"}, "vibrations": "calculated", "desorption": {"log10_prefactor_per_second_at_250_C": 17.4, "log10_rate_constant_per_second": {"r²SCAN+rVV10": [7.6, 9.5, 10.8], "rev-vdW-DF2": [8.1, 9.9, 11.1], "optB88-vdW": [5.2, 7.5, 9.1], "HSE06-D3(BJ)": [6.5, 8.6, 10.0], "ωB97M-V": [7.6, 9.5, 10.8], "spread": [2.9, 2.4, 2.0]}}}, "fastest_reaction_by_r²SCAN+rVV10_at_250_C": {"equation": "OH* + BuSH → SBu* + H₂O", "sort": "condensation of its S–H with the face's O–H group", "lengths_at_its_top_Å": {"S–H, parting": 1.68, "Si–O, parting": 1.74, "H–O, forming": 1.16, "Si–S, forming": 2.47}, "desorption_barrier_of_the_by_product_eV": {"r²SCAN+rVV10": 0.2, "rev-vdW-DF2": 0.06, "optB88-vdW": 0.13, "HSE06-D3(BJ)": 0.06, "ωB97M-V": 0.17, "spread": "0.14 eV (70%)"}, "vibrations": "calculated", "log10_prefactor_per_second_at_250_C": 11.9}, "other_reactions": [{"equation": "BuSH → SBu* + H*, by S–H scission, opening one of the face's Si–O bonds", "notes_on_the_results": {"doubts": ["At 250 °C its product mostly falls back.", "A path with a saddle 0.12 eV lower was passed over, for its poorer product or its other stages."]}}]}}, "inhibitor_layers": {"TaN(100)": {"form": "a layer of C₄H₉S from BuSH, held by S–Ta bonds (BuSH → C₄H₉S* + ½ H₂)", "doubts": ["Some of these results are doubtful; see the notes after them."], "molecules_in_the_cell": 8, "molecules_per_nm2": 5.2, "height_Å": 6.9, "bonds_to_the_face": {"S–Ta": {"for_each_molecule": 2.0, "mean_Å": 2.61}}, "share_of_the_face_hidden_from_above": 1.0, "widest_opening_from_above_Å": 0.0, "widest_opening_with_one_missing_Å": 1.0, "energy_of_adding_the_first_eV": {"r²SCAN+rVV10": -2.35, "rev-vdW-DF2": -2.06, "optB88-vdW": -2.18, "spread": "0.29 eV (12%)"}, "loss_by_heat": {"equation": "C₄H₉S* → C₄H₉* + S*", "doubts": ["Some of these results are doubtful; see the notes after them."], "reaction_energy_eV": {"r²SCAN+rVV10": 1.23, "rev-vdW-DF2": 1.53, "optB88-vdW": 1.39, "spread": "0.30 eV (24%)"}, "vibrations": "estimated", "notes_on_the_results": {"doubts": ["A constrained structure stands in for its transition state, so its rate is rough.", "In C₄H₉S* → C₄H₉* + S* nothing was followed to the gas. Its products were reached by no joined path, and may still lie far above their lowest places. So the molecule may decompose nearly as fast as it crosses that top."]}}, "loss_by_NH₃": {"equation": "C₄H₉S* + NH₃ → BuSH + NH₂*", "doubts": ["Some of these results are doubtful; see the notes after them."], "note": "In r²SCAN+rVV10 its top is crossed far faster than this, and the rate is set by the escape of what leaves.", "reaction_energy_with_the_by_product_adsorbed_eV": {"r²SCAN+rVV10": 0.62, "rev-vdW-DF2": 0.9, "optB88-vdW": 0.92, "spread": "0.30 eV (48%)"}, "reaction_energy_with_the_by_product_in_the_gas_eV": {"r²SCAN+rVV10": 1.82, "rev-vdW-DF2": 1.96, "optB88-vdW": 2.2, "spread": "0.38 eV (21%)"}, "vibrations": "calculated", "log10_rate_per_molecule_per_second": {"r²SCAN+rVV10": [-12.3, -8.4, -5.8], "rev-vdW-DF2": [-14.0, -9.8, -7.0], "optB88-vdW": [-16.9, -12.1, -8.9], "spread": [4.6, 3.7, 3.1]}, "notes_on_the_results": {"doubts": ["This is of NH₃'s binding. The face has rearranged under the bound molecule, in that 1 of its Ta–S bonds parted. The binding includes that, and no barrier to it was searched for."]}}, "notes_on_the_results": {"doubts": ["The program warned of the clean slab (uncompensated moments).", "The program warned of the cell with 4 molecules (changed order).", "The program warned of the cell with 5 molecules (density in vacuum).", "The program warned of the cell with 9 molecules (density in vacuum).", "The metal is weakly magnetic at some coverages and not at others, which may be the functional's or the k-mesh's doing."]}}, "SiO₂": {"form": "a layer of C₄H₉S from BuSH, held by S–Si bonds, in place of some of the face's OH (BuSH + OH* → C₄H₉S* + H₂O)", "molecules_in_the_cell": 5, "molecules_per_nm2": 3.4, "height_Å": 3.5, "bonds_to_the_face": {"S–Si": {"for_each_molecule": 1.0, "mean_Å": 2.11}}, "share_of_the_face_hidden_from_above": 0.94, "widest_opening_from_above_Å": 1.6, "widest_opening_with_one_missing_Å": 2.4, "face's_protons_left_in_the_cell": {"O–H": 1}, "energy_of_adding_the_first_eV": {"r²SCAN+rVV10": 0.24, "rev-vdW-DF2": 0.19, "optB88-vdW": 0.06, "HSE06-D3(BJ)": 0.06, "ωB97M-V": 0.2, "spread": "0.18 eV (75%)"}, "notes_on_the_results": {"doubts": ["By r²SCAN+rVV10 this form wouldn't be taken up in 100 s at 100 Pa and then stay for a second, between 100 and 300 °C, so the layer may not form.", "At 200 °C, with the inhibitor at 100 Pa and what it gives off at 0.1 Pa, this layer's free energy is about 1.7 eV a cell above that of the clean face, by r²SCAN+rVV10 and a lone molecule's thermal terms. So it would fill only with more of the inhibitor, or less of that gas."]}}}, "precursor_on_a_full_layer": {"TaN(100)": {"cell": "1.54 nm², with 208 atoms in the slab and its layer, 3×3 k-points and a cutoff of 510 eV", "whole_molecule": {"held_by": "no bond or hydrogen bond, going by distances", "shortest_distances_Å": {"its H to an inhibitor's H": 2.14}, "height_of_its_Ta_above_the_undisturbed_layer's_highest_heavy_atom_Å": 3.9, "bader_charge_of_the_bound_molecule_e": 0.02, "binding_energy_eV": {"r²SCAN+rVV10": -0.67, "rev-vdW-DF2": -0.57, "optB88-vdW": -0.9, "spread": "0.33 eV (49%)"}, "vibrations": "estimated", "desorption": {"log10_rate_constant_per_second": {"r²SCAN+rVV10": ["at once", "at once", "at once"], "rev-vdW-DF2": ["at once", "at once", "at once"], "optB88-vdW": [10.2, 12.0, "at once"]}}}}, "SiO₂": "It wasn't calculated, since this layer isn't shown to stay at any of these temperatures, by any of the methods."}, "precursor_on_a_layer_with_one_molecule_missing": {"TaN(100)": {"cell": "1.54 nm², with 194 atoms in the slab and its layer, 3×3 k-points and a cutoff of 510 eV", "whole_molecule": {"held_by": "no bond or hydrogen bond, going by distances", "shortest_distances_Å": {"its H to an inhibitor's H": 2.1}, "height_of_its_Ta_above_the_undisturbed_layer's_highest_heavy_atom_Å": 2.3, "bader_charge_of_the_bound_molecule_e": 0.02, "binding_energy_eV": {"r²SCAN+rVV10": -0.83, "rev-vdW-DF2": -0.67, "optB88-vdW": -1.06, "spread": "0.39 eV (47%)"}, "vibrations": "estimated", "desorption": {"log10_prefactor_per_second_at_250_C": 19.6, "log10_rate_constant_per_second": {"r²SCAN+rVV10": [11.1, 12.8, "at once"], "rev-vdW-DF2": ["at once", "at once", "at once"], "optB88-vdW": [8.3, 10.5, 12.0]}}}}, "SiO₂": "It wasn't calculated, since this layer isn't shown to stay at any of these temperatures, by any of the methods."}, "comparison": {"about": "These are calculated steps on ideal slabs, and no forecast of whether or where a film grows, even where the methods agree. A rule that we built on such steps called 22 of 50 published cases of selective deposition rightly (44%), where always saying “no selectivity” gets 25. What follows comes from the same states as the rates above. The precursor's uptake is how often an empty site gains it for at least a second. Where the bound molecule stays that long, every collision is assumed to count, less any that a calculated saddle before that state turns back. Otherwise it's the collisions times the chance of its likeliest reaction that leaves its central atom there. It has a range where a product can fall back or carry that atom off, or where the whole molecule, if it ignored its neighbours, would fill most sites but leaves within a second, as the further step that uses that state up takes a second or no time. Where r²SCAN+rVV10 has a by-product leave within that second, its calculated exit is the further step, and gives no range. By our own criterion the inhibitor stays where a lone molecule takes the layer's form within 100 s at 100 Pa, and then can't return to the gas within a second. A form that loses an H to a metal, or an acidic one to a bare metallic nitride's N or a metal's adsorbed O (whose hop to the metal is assumed), stays instead unless it's over 0.2 eV uphill in free energy, with that H adsorbed or gone as H₂ at 0.1 Pa, and always where we lack the H's energy. The layer is then taken to be complete, unless heat removes one of its molecules, or takes one over the top of a scission on a metal (other than a β hydrogen's), within a second, which may only thin it, and the precursor then has no rate. Nor has it where a form that wouldn't last crosses such a top, or loses one of two fragments other than H, sooner than it returns to the gas. Otherwise, where no form stays the surface is taken to be clean, though a few molecules may still break there, and where only another form does, whose layer wasn't calculated, the precursor has no rate. A layer is full by our own cut-off on what a further molecule gains, and a missing molecule's site is as it was before the inhibitor came. Further bonds, cross-links and reactions of a molecule's leftover ligands are left out, and only a few sorts of loss were searched. A form that has given off a by-product is assumed not to return, though on a hydroxylated oxide it might, by taking a neighbouring OH's proton.", "the_inhibitor's_fate": {"TaN(100)": {"r²SCAN+rVV10": ["stays", "stays", "stays"], "rev-vdW-DF2": ["stays", "stays", "stays"], "optB88-vdW": ["stays", "stays", "stays"]}, "SiO₂": {"r²SCAN+rVV10": ["reacts too slowly to stay", "reacts too slowly to stay", "reacts too slowly to stay"], "rev-vdW-DF2": ["reacts too slowly to stay", "reacts too slowly to stay", "reacts too slowly to stay"], "optB88-vdW": ["reacts too slowly to stay", "reacts too slowly to stay", "reacts too slowly to stay"], "HSE06-D3(BJ)": ["reacts too slowly to stay", "reacts too slowly to stay", "reacts too slowly to stay"], "ωB97M-V": ["reacts too slowly to stay", "reacts too slowly to stay", "reacts too slowly to stay"]}}, "log10_of_the_precursor's_uptake_on_TaN(100)_over_that_on_SiO₂": {"without the inhibitor": {"r²SCAN+rVV10": [0.0, 0.0, 0.0], "rev-vdW-DF2": [0.0, 0.0, 0.0], "optB88-vdW": [0.0, 0.0, 0.0], "spread": [0.0, 0.0, 0.0]}}, "at_250_C": {"the inhibitor": "By r²SCAN+rVV10, on TaN(100) the inhibitor stays, and on SiO₂ it reacts too slowly to stay. The film's own surface is like TaN(100), so in this model further doses of the inhibitor would fare on the film as they do there.", "without the inhibitor": "By r²SCAN+rVV10, on TaN(100) the precursor binds by 3.4 eV and stays, and is assumed to be taken up at every collision, which is an upper limit, as any barrier on its way in is left out. On TaN(100) its bound state already has a bond far longer than in the gas, and so is partly reacted. On TaN(100) the face has to rearrange to reach its bound state. On SiO₂ the precursor is taken up by reacting (O–H* + Ta(NMe₂)₅ → O–Ta(NMe₂)₄* + HNMe₂), at about 10^4 s⁻¹. Its calculated uptake is within tenfold on the two by all 3 methods. It's over 1 s⁻¹ on both by all 3 methods."}}, "run_times": {"about": "Measured hours of all the calculations that this pair draws on, most of which other records share. A card is a GPU.", "programs": ["dft", "dft", "PET-MAD-S 1.6.0", "dft-python", "simple-dftd3 1.7"], "r²SCAN+rVV10": {"core_hours": 7293.7}, "rev-vdW-DF2": {"core_hours": 313.53}, "optB88-vdW": {"core_hours": 354.16}, "HSE06-D3(BJ)": {"core_hours": 6.88, "card_hours": 0.09}, "ωB97M-V": {"core_hours": 12.23, "card_hours": 0.15}, "searches, and other runs": {"core_hours": 1102.3, "card_hours": 0.22}}}